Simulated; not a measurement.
{"formula": "TaNbAuC", "space_group": "R3m", "property": "relaxed structure and formation energy", "method": {"name": "r²SCAN", "program": "our DFT code", "known_error": "On alloys and other crystals with few anions or none in our tests, it missed measured formation enthalpies by 0.05 eV per atom and volumes by 1.5% on average. Its competing phases and elements may have used any of our builds. Put on one zero, their energies agreed within 0.13 meV per atom in nine of ten, but about one magnetic run in fifty ended in another state."}, "notes": ["A learned potential took the relaxation's first steps, and DFT finished it. No distortion of lower symmetry was looked for, except any that an order of spins or orbitals brings, so the crystal may be unstable against one.", "The values with spin–orbit coupling rest on a further run, with no atom moved. All the others leave it out. In our tests on six compounds, our DFT code and VASP differed by 0.01 eV per atom on average in the coupling's effect on the formation energy.", "The hull is built from a list of measured and predicted phases of these elements, in the same method. Most of those were relaxed by a learned potential and then loosely by DFT, which in a few left the potential's cell as it was.", "In our tests the cohesive energies of 22 transition metals missed by 0.4 eV per atom on average, and a compound carries its elements' errors in proportion.", "The states at the Fermi level are averaged over about 0.1 eV.", "The formation energy is relative to bcc Ta, bcc Nb, fcc Au and graphite.", "Our list of phases has no other structure of this formula, so none was compared."], "values": {"formation_energy_eV_per_atom": -0.46, "energy_above_hull_meV_per_atom": 44, "cohesive_energy_eV_per_atom": 6.82, "band_gap_eV": 0.0, "states_at_fermi_level_per_eV_per_atom": 0.65, "unenhanced_sommerfeld_coefficient_mJ_per_K2_per_mol_of_atoms": 1.53, "density_g_per_cm3": 13.51, "volume_Å3_per_atom": 14.83, "magnetic_order": "none", "formation_energy_with_spin_orbit_eV_per_atom": -0.475, "band_gap_with_spin_orbit_eV": 0.0, "states_at_fermi_level_with_spin_orbit_per_eV_per_atom": 0.66, "dimensions_of_bonding": 3, "is_polar": true, "nearest_neighbours_Å": {"Ta–C": 2.16, "Nb–C": 2.19, "Ta–Au": 2.87}, "neighbours": {"Ta": "3 C at 2.16 Å, 3 Au at 2.87 Å, 3 Nb at 3.01 Å and 6 Ta at 3.14 Å", "Nb": "3 C at 2.19 Å, 3 Au at 2.94 Å, 3 Ta at 3.01 Å and 6 Nb at 3.14 Å", "Au": "3 Ta at 2.87 Å, 3 Nb at 2.94 Å and 6 Au at 3.14 Å", "C": "3 Ta at 2.16 Å and 3 Nb at 2.19 Å [CTa₃Nb₃ octahedron]"}, "lowest_mixture_of_other_formulas": [{"formula": "Ta2C", "space_group": "P-3m1", "share_of_atoms": 0.375, "formation_energy_eV_per_atom": -0.698, "structure_is_from": "the Materials Project"}, {"formula": "NbAu2", "space_group": "P6/mmm", "share_of_atoms": 0.3, "formation_energy_eV_per_atom": -0.168, "structure_is_from": "the Materials Project"}, {"formula": "Nb6C5", "space_group": "C2/m", "share_of_atoms": 0.275, "formation_energy_eV_per_atom": -0.699, "structure_is_from": "the Materials Project"}, {"formula": "Au", "share_of_atoms": 0.05}], "energy_above_that_mixture_meV_per_atom": 44}, "structure": {"cell": {"a": 3.139, "c": 20.864}, "sites": [["Ta", "3a", 0, 0, 0], ["Nb", "3a", 0, 0, 0.2178], ["Au", "3a", 0, 0, 0.4401], ["C", "3a", 0, 0, 0.6103]], "relaxed_in": "r²SCAN", "before_relaxation": {"source": "a calculated one from the Alexandria database", "space_group": "R3m", "cell": {"a": 3.159, "c": 21.029}, "sites": [["Ta", "3a", 0, 0, 0], ["Nb", "3a", 0, 0, 0.2188], ["Au", "3a", 0, 0, 0.4405], ["C", "3a", 0, 0, 0.6108]]}}, "notes_on_the_results": {"notes": ["Through its 3 C, Ta shares edges with 3 Nb, and corners with 6 Ta (Ta–C–Ta 93°) and 3 Nb. Through its 3 C, Nb shares edges with 3 Ta, and corners with 3 Ta and 6 Nb (Nb–C–Nb 91°). That count leaves out Au.", "No lower state came from starting with parallel or opposed spins."]}, "run_times": {"relaxation_and_ground_state": ["The learned potential PET-MAD, first guess at the structure, which DFT may not use (4 atoms): 14 s on 4 vCPUs (AMD EPYC).", "Our DFT code, r²SCAN single point, 8 runs: from 5 s (4 atoms, 784 k-points, light settings) to 12 s (8 atoms, 361 k-points, spin-polarised, light settings) on 4 vCPUs (AMD EPYC), summing to 59 s.", "Our DFT code, r²SCAN single point, 2 runs (8 atoms, 392 k-points, spin-polarised, light settings): 15 s each on 16 vCPUs (AMD EPYC).", "Our DFT code, r²SCAN relaxation (4 atoms, 722 k-points, 5 steps): 10 s on 4 vCPUs (AMD EPYC).", "Our DFT code, r²SCAN relaxation (4 atoms, 4,624 k-points, 5 steps): 26 s on 16 vCPUs (Intel Xeon).", "Our DFT code, r²SCAN single point with band energies (4 atoms, 800 k-points, bands at 391 k-points): 14 s on 4 vCPUs (AMD EPYC).", "Our DFT code, r²SCAN single point with density of states (4 atoms, 2,700 k-points): 18 s on 4 vCPUs (AMD EPYC).", "Our DFT code, r²SCAN+SOC single point with density of states (4 atoms, 2,700 k-points): 17 s on 16 vCPUs (AMD EPYC).", "Together these used 27 vCPU-minutes."]}}